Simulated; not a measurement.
{"formula": "Ca2Co12Si7", "space_group": "P-6", "property": "magnetic ground state among collinear orders", "method": {"name": "r²SCAN", "program": "dft", "known_error": "On metals of V to Ni other than oxides and halides in our tests, it told rightly whether a magnet has a net moment or is an antiferromagnet in 82 of 96, made strong magnets' net moments 14% too large on average, and gave moments to 13 of 22 that have no magnetic order. Its competing phases and elements may have used any of our builds. Put on one zero, their energies agreed within 0.13 meV per atom in nine of ten, but about one magnetic run in fifty ended in another state."}, "notes": ["The moments are spins alone, and a site's is that within a sphere whose radius is about 0.4 of its atom's shortest bond.", "A label such as Co1 counts that element's sites, in the structure's order.", "r²SCAN puts the magnetic metals Cr, Fe and Co too low in energy beside many of their compounds, so one that has been made can seem unstable, most of all where that element is among its competing phases.", "Plain r²SCAN's moments in the antiferromagnetic metals that we tested were about right where the measured ones are large, but 1 to 2 μB too high where those are about 2 μB or less. Plain r²SCAN also gives moments, small or large, to many metals that have no magnetic order."], "caution": "Some of these results are doubtful; see the notes after them.", "structure": {"cell": {"a": 9.054, "c": 3.668}, "sites": [["Ca", "1a", 0, 0, 0], ["Ca", "1d", "1/3", "2/3", 0.5], ["Co", "3j", 0.1018, 0.3862, 0], ["Co", "3j", 0.3906, 0.2041, 0], ["Co", "3k", 0.047, 0.7617, 0.5], ["Co", "3k", 0.5572, 0.1252, 0.5], ["Si", "1e", "2/3", "1/3", 0], ["Si", "3j", 0.0606, 0.6172, 0], ["Si", "3k", 0.2698, 0.0413, 0.5]], "relaxed_in": "r²SCAN", "starting_structure": "a calculated one from the Alexandria database"}, "values": {"magnetic_order": "antiferromagnetic", "kind_of_order_is_decided_in_this_method": true, "net_moment_μB_per_formula_unit": 0.0, "site_moments_μB": {"Co1": [0.83, -0.83, 0.64, -0.64, 0.57, -0.57], "Co2": [0.45, -0.45, 0.37, -0.37], "Co3": [0.42, -0.42, 0.12, -0.12], "Co4": [1.22, -1.22, 1.16, -1.16], "Si1": [0.04, -0.04], "Si2": [0.02, -0.02], "Si3": [0.03, -0.03]}, "list_of_orders": [{"order": "the ground state's order (spins opposed in none of the Co3–Co4 pairs at 2.58 Å, none of the Co2–Co3 pairs at 2.61 Å, all of the Co1–Co3 pairs at 2.62 Å and none of the Co3–Co3 pairs at 3.67 Å)", "energy_meV_per_magnetic_atom": -21}, {"order": "spins opposed in none of the Co3–Co4 pairs at 2.58 Å and all of the Co3–Co3 pairs at 3.67 Å (0.5 to 1.3 μB on only half of the Co)", "energy_meV_per_magnetic_atom": -0.7}, {"order": "parallel spins (0.3 to 1.2 μB on only 3/4 of the Co)", "energy_meV_per_magnetic_atom": 0}]}, "ground_state": {"method": "r²SCAN", "program": "dft", "energy_above_hull_meV_per_atom": 48}, "notes_on_the_results": {"notes": ["By their coarse meshes of k-points, the list's energies can be several meV off.", "Spins are parallel out to 3.67 Å, and opposed in 2/3 of the Co1–Co1 pairs at 4.07 Å and in 2/3 of the Co1–Co4 pairs at 4.39 Å. That leaves out the Co atoms with smaller moments.", "This is the lowest state found from 80 collinear starts. The list's distances and energies, per magnetic atom, are from rougher runs with fewer k-points, on the structure relaxed from parallel spins. With the two compared states relaxed and with the full k-points, this state lies 22 meV per magnetic atom below parallel spins. The list leaves out further states, from +13.3 up. The atoms that count as magnetic here are half of the Co.", "In its magnetic order, a distortion shifts atoms by up to 0.01 Å, which is averaged out in the structure that is given."]}}